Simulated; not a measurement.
{"formula": "AgNb13O33", "space_group": "C2", "property": "electric field gradients and quadrupole couplings", "method": {"name": "r²SCAN", "program": "dft", "known_error": "In our tests on 74 crystals, 83 quadrupole couplings of various elements lay typically 10% from the measured ones, and within 25% four times in five, though small ones can be far off."}, "notes": ["The gradients are for atoms at rest. Vzz is the tensor's principal value of largest size. A coupling is the size of eQVzz/h, for the isotope's tabulated quadrupole moment Q (Stone, IAEA, INDC(NDS)-0833, 2021). A site's number counts its element's sites in the structure's order.", "The remaining notes are on the crystal's structure and ground state.", "r²SCAN puts Cu's and Ag's filled d levels too high, so such a compound's gap is typically 0.8 to 1.5 eV too narrow, and can close."], "caution": "Some of these results are doubtful; see the notes after them.", "structure": {"cell": {"a": 22.446, "b": 3.823, "c": 15.457, "beta": 91.89}, "sites": [["Ag", "2a", 0, 0.0021, 0], ["Nb", "2b", 0, 0.4681, 0.5], ["Nb", "4c", 0.0703, 0.5289, 0.7284], ["Nb", "4c", 0.0864, 0.5014, 0.1761], ["Nb", "4c", 0.1359, 0.5024, 0.9678], ["Nb", "4c", 0.1555, 0.5032, 0.405], ["Nb", "4c", 0.2076, 0.002, 0.1253], ["Nb", "4c", 0.2248, 0.502, 0.6374], ["O", "2b", 0, 0.9967, 0.5], ["O", "4c", 0.0114, 0.5024, 0.2098], ["O", "4c", 0.0348, 0.5093, 0.6195], ["O", "4c", 0.067, 0.5019, 0.0438], ["O", "4c", 0.0711, 0.0081, 0.7458], ["O", "4c", 0.0822, 0.501, 0.4515], ["O", "4c", 0.1, 0.5046, 0.865], ["O", "4c", 0.1092, 0.0018, 0.1624], ["O", "4c", 0.1283, 0.5023, 0.2866], ["O", "4c", 0.1521, 0.0022, 0.9965], ["O", "4c", 0.1536, 0.5036, 0.6943], ["O", "4c", 0.1793, 0.0026, 0.3998], ["O", "4c", 0.1811, 0.502, 0.1108], ["O", "4c", 0.1956, 0.5024, 0.5261], ["O", "4c", 0.2224, 0.502, 0.9309], ["O", "4c", 0.2323, 0.0022, 0.2354], ["O", "4c", 0.2492, 0.0023, 0.6377]], "relaxed_in": "r²SCAN", "starting_structure": "a guess, made by putting other elements into another crystal's structure, and relaxing or resizing it with learned potentials"}, "values": {"sites": {"Ag": {"Vzz_1e21_V_per_m2": 13.1, "asymmetry": 0.23}, "Nb1": {"Vzz_1e21_V_per_m2": -14.4, "asymmetry": 0.52, "Vzz_axis": "along b (towards a neighbouring O)", "isotope": "93Nb", "quadrupole_coupling_size_MHz": 111, "highest_NQR_line_MHz": 18.1}, "Nb2": {"Vzz_1e21_V_per_m2": -12.4, "asymmetry": 0.41, "Vzz_axis": "towards a neighbouring O", "isotope": "93Nb", "quadrupole_coupling_size_MHz": 95.7, "highest_NQR_line_MHz": 15.7}, "Nb3": {"Vzz_1e21_V_per_m2": -5.01, "asymmetry": 0.87, "Vzz_axis": "towards a neighbouring O", "isotope": "93Nb", "quadrupole_coupling_size_MHz": 38.7, "highest_NQR_line_MHz": 6.04}, "Nb4": {"Vzz_1e21_V_per_m2": 3.71, "asymmetry": 0.53, "Vzz_axis": "at 13° to its shortest bond (to O)", "isotope": "93Nb", "quadrupole_coupling_size_MHz": 28.7, "highest_NQR_line_MHz": 4.68}, "Nb5": {"Vzz_1e21_V_per_m2": -4.95, "asymmetry": 0.1, "Vzz_axis": "towards a neighbouring O", "isotope": "93Nb", "quadrupole_coupling_size_MHz": 38.3, "highest_NQR_line_MHz": 6.38}, "Nb6": {"Vzz_1e21_V_per_m2": -3.61, "asymmetry": 0.01, "Vzz_axis": "at 24° to its shortest bond (to O)", "isotope": "93Nb", "quadrupole_coupling_size_MHz": 28.0, "highest_NQR_line_MHz": 4.66}, "Nb7": {"Vzz_1e21_V_per_m2": -5.34, "asymmetry": 0.48, "Vzz_axis": "towards a neighbouring O", "isotope": "93Nb", "quadrupole_coupling_size_MHz": 41.3, "highest_NQR_line_MHz": 6.76}, "O1": {"Vzz_1e21_V_per_m2": 1.99, "asymmetry": 0.75, "isotope": "17O", "quadrupole_coupling_size_MHz": 1.23, "highest_NQR_line_MHz": 0.339}, "O2": {"Vzz_1e21_V_per_m2": -1.28, "asymmetry": 0.55, "isotope": "17O", "quadrupole_coupling_size_MHz": 0.792, "highest_NQR_line_MHz": 0.226}, "O3": {"Vzz_1e21_V_per_m2": -2.85, "asymmetry": 0.36, "isotope": "17O", "quadrupole_coupling_size_MHz": 1.76, "highest_NQR_line_MHz": 0.516}, "O4": {"Vzz_1e21_V_per_m2": -1.18, "asymmetry": 0.53, "isotope": "17O", "quadrupole_coupling_size_MHz": 0.731, "highest_NQR_line_MHz": 0.209}, "O5": {"Vzz_1e21_V_per_m2": -2.55, "asymmetry": 0.28, "isotope": "17O", "quadrupole_coupling_size_MHz": 1.58, "highest_NQR_line_MHz": 0.465}, "O6": {"Vzz_1e21_V_per_m2": -1.43, "asymmetry": 0.51, "isotope": "17O", "quadrupole_coupling_size_MHz": 0.888, "highest_NQR_line_MHz": 0.254}, "O7": {"Vzz_1e21_V_per_m2": -0.5, "asymmetry": 0.16, "isotope": "17O", "quadrupole_coupling_size_MHz": 0.311, "highest_NQR_line_MHz": 0.093}, "O8": {"Vzz_1e21_V_per_m2": 3.64, "asymmetry": 0.98, "isotope": "17O", "quadrupole_coupling_size_MHz": 2.25, "highest_NQR_line_MHz": 0.598}, "O9": {"Vzz_1e21_V_per_m2": 1.85, "asymmetry": 0.75, "isotope": "17O", "quadrupole_coupling_size_MHz": 1.14, "highest_NQR_line_MHz": 0.315}, "O10": {"Vzz_1e21_V_per_m2": 3.4, "asymmetry": 0.71, "isotope": "17O", "quadrupole_coupling_size_MHz": 2.11, "highest_NQR_line_MHz": 0.585}, "O11": {"Vzz_1e21_V_per_m2": -2.33, "asymmetry": 0.65, "isotope": "17O", "quadrupole_coupling_size_MHz": 1.44, "highest_NQR_line_MHz": 0.405}, "O12": {"Vzz_1e21_V_per_m2": 3.71, "asymmetry": 0.95, "isotope": "17O", "quadrupole_coupling_size_MHz": 2.3, "highest_NQR_line_MHz": 0.612}, "O13": {"Vzz_1e21_V_per_m2": 3.29, "asymmetry": 0.24, "isotope": "17O", "quadrupole_coupling_size_MHz": 2.04, "highest_NQR_line_MHz": 0.604}, "O14": {"Vzz_1e21_V_per_m2": 0.84, "asymmetry": 0.96, "isotope": "17O", "quadrupole_coupling_size_MHz": 0.519, "highest_NQR_line_MHz": 0.138}, "O15": {"Vzz_1e21_V_per_m2": -2.82, "asymmetry": 0.25, "isotope": "17O", "quadrupole_coupling_size_MHz": 1.75, "highest_NQR_line_MHz": 0.517}, "O16": {"Vzz_1e21_V_per_m2": -1.9, "asymmetry": 0.8, "isotope": "17O", "quadrupole_coupling_size_MHz": 1.18, "highest_NQR_line_MHz": 0.322}, "O17": {"Vzz_1e21_V_per_m2": 4.07, "asymmetry": 0.96, "isotope": "17O", "quadrupole_coupling_size_MHz": 2.52, "highest_NQR_line_MHz": 0.671}}}, "ground_state": {"method": "r²SCAN", "program": "dft", "energy_above_hull_meV_per_atom": 0, "magnetic_order": "none"}, "notes_on_the_results": {"notes": ["By Löwdin's projections, Nb1's d orbitals hold 2.93 electrons, and dxy + dx²−y² − (dxz + dyz)/2 − dz² is −0.16, with z along the axis of Vzz; Nb2's d orbitals hold 2.96 electrons, and dxy + dx²−y² − (dxz + dyz)/2 − dz² is −0.10, with z along the axis of Vzz; Nb7's d orbitals hold 2.99 electrons, and dxy + dx²−y² − (dxz + dyz)/2 − dz² is −0.08, with z along the axis of Vzz. These counts move charge from anions to cations, so they compare only between sites with like neighbours, and to about 0.03 electron. A positive imbalance makes Vzz more positive, but uneven p orbitals, which aren't counted, often outweigh it.", "Where the asymmetry is near 1, Vzz's sign and axis say little."]}, "run_times": {"this_property": ["r²SCAN single point with electric field gradients (47 atoms, 80 k-points): 51 s on 16 vCPUs (AMD EPYC).", "r²SCAN single point (47 atoms, 80 k-points): 90 s on 16 vCPUs (AMD EPYC).", "Together these used 38 vCPU-minutes."]}}